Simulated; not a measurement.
{"formula": "Ag3Br2F", "space_group": "Cmc2_1", "property": "refractive index and optical absorption", "method": {"name": "r²SCAN by independent particles, moved to HSE06's gap, without excitons, local fields, phonons or spin–orbit coupling", "program": "dft", "known_error": "In our tests on 54 crystals with direct gaps over 1.2 eV, it missed the refractive index measured below the gap by 3% on average, while Abbe numbers were about a quarter too high, and absorption near the edge was often only half the measured."}, "notes": ["The onsets share the error of HSE06's gap. In our tests on 80 compounds of Cu or Ag, HSE06 missed the measured gap by 0.35 eV on average, and was usually too narrow.", "The remaining notes are on the crystal's structure and ground state.", "r²SCAN puts Cu's and Ag's filled d levels too high, so such a compound's gap is typically 1 to 2 eV too narrow, and can close."], "caution": "Some of these results are doubtful; see the notes after them.", "values": {"refractive_index_at_long_wavelengths": 2.13, "electronic_permittivity": 4.53, "refractive_index_at_589_nm": 2.25, "refractive_index_at_589_nm_by_polarisation": {"along a": 2.27, "along b": 2.24, "along c": 2.23}, "birefringence_at_long_wavelengths": 0.021, "birefringence_at_589_nm": 0.04, "abbe_number": null, "onset_of_direct_absorption_at_1_per_μm_eV": 2.5, "onset_above_band_gap_eV": 0.86, "onset_of_direct_absorption_at_10_per_μm_eV": 3.82, "direct_absorption_at_589_nm_per_μm": 0.32, "efficiency_of_an_ideal_solar_cell_0.5_μm_thick_by_direct_absorption_percent": 10.2}, "structure": {"cell": {"a": 12.235, "b": 7.003, "c": 6.048}, "sites": [["Ag", "4a", 0, 0.0604, 0], ["Ag", "8b", 0.143, 0.4726, 0.3816], ["Br", "8b", 0.161, 0.1752, 0.6735], ["F", "4a", 0, 0.3752, 0.1254]], "relaxed_in": "r²SCAN", "starting_structure": "a calculated one from the Alexandria database"}, "ground_state": {"method": "r²SCAN", "program": "dft", "energy_above_hull_meV_per_atom": 10, "magnetic_order": "none"}, "notes_on_the_results": {"notes": ["Every transition is moved up by 0.85 eV, which makes the least direct gap 2.03 eV, as in HSE06. The band gap in HSE06 is 1.64 eV, and without phonons nothing is absorbed between the two.", "The transition across r²SCAN's least direct gap, at Γ, is weak: its Kane energy 2|p|²/m is 0.16 eV, as a mean over polarisations (0.00 along a, 0.00 along b and 0.48 along c). That is summed over the 2 transitions within about 0.03 eV of the lowest. The first transition at that point whose mean Kane energy is 1 eV or more lies 1.80 eV higher.", "Direct absorption that is under 1 per μm, but can still matter in a thick piece, begins at the least direct gap of 2.03 eV.", "Some polarisation reaches 1 per μm at 2.31 eV, and at 2.79 eV all of them do, a spread of 0.48 eV. By axis, it is first reached at 2.31 eV along a, 2.69 eV along b and 2.79 eV along c.", "Up to 9 eV, the mean ε₂, smoothed by 0.1 eV, has a peak of 4.8 at 5.7 eV.", "Light of 589 nm lies above the direct gap, so the index there is the real part of a complex one, which we haven't tested and which can change fast with the wavelength. The mean index rises by 0.0833 from 656 to 486 nm, for an Abbe number of 15.0, which doesn't count, since the crystal absorbs at or near those wavelengths.", "Sunlight (AM1.5G) offers 24.5 mA/cm² above the band gap of 1.64 eV, of which a film 500 nm thick on a mirror, with no reflection at its front, absorbs 8.5 by direct transitions. With only the radiative loss of a perfect absorber with that gap, a film's efficiency would be 10.2%. With so indirect a gap a real film also absorbs with a phonon's help, as silicon does, and could be far more efficient."]}, "run_times": {"this_property": ["HSE06 single point with band energies (12 atoms, 64 k-points, bands at 3 k-points): 35 s on 16 vCPUs (AMD EPYC).", "r²SCAN single point with independent-particle optics (12 atoms, 120 k-points, 60-point k-mesh for the optics, 128 bands, k·p interpolation between the k-points): 68 s on 4 vCPUs (AMD EPYC).", "r²SCAN single point with independent-particle optics (12 atoms, 120 k-points, 1 k-point for the optics, 18 empty bands): 31 s on 4 vCPUs (AMD EPYC).", "Together these used 16 vCPU-minutes."]}}